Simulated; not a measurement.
{"formula": "ScIr2Al2", "space_group": "P4/mbm", "property": "Mössbauer parameters", "of": {"nucleus": "193Ir"}, "method": {"name": "r²SCAN", "program": "dft", "known_error": "These runs use the DFT code's usual PAW data, as the ground state did."}, "notes": ["The hyperfine field rests on the calculated magnetic order, leaves out its orbital and dipolar parts, which can be as large, and isn't given as a value. It has hardly been tested at this nucleus, and may be several times off.", "Spin–orbit coupling is left out, which can move the gradients at and beside Ir. In our tests it moved some heavy elements' by next to nothing, and Bi's in Bi₂Se₃ by over half.", "The gradients are those of the magnetic state, whose order, uneven filling of the orbitals or slight distortion can give a site a gradient or an asymmetry that the structure's symmetry forbids."], "caution": "The crystal's structure or ground state is in some doubt; see the notes after the results.", "values": {"sites": {"Ir": {"isomer_shift_mm_per_s": 0.42, "quadrupole_splitting_mm_per_s": -4.2, "Vzz_1e21_V_per_m2": -27.2, "asymmetry": 0.04, "Vzz_axis": "along c (towards a neighbouring Ir)", "contact_hyperfine_field_T": null}}}, "structure": {"cell": {"a": 7.351, "c": 2.831}, "sites": [["Sc", "2a", 0, 0, 0], ["Ir", "4h", 0.1709, 0.6709, 0.5], ["Al", "4g", 0.3741, 0.8741, 0]], "relaxed_in": "r²SCAN", "starting_structure": "a calculated one from the Alexandria database"}, "ground_state": {"method": "r²SCAN", "program": "dft", "energy_above_hull_meV_per_atom": 113, "magnetic_order": "ferromagnetic", "kind_of_order_is_decided_in_this_method": false}, "notes_on_the_results": {"notes": ["The parameters are for atoms at rest. Velocities are for the γ ray of 73 keV. The splitting has the sign of eQVzz, for the ground level's tabulated quadrupole moment Q of +751 mb (Stone, IAEA, INDC(NDS)-0833, 2021).", "At Ir the calculation gives a contact hyperfine field of −5.2 T, counted as positive along the crystal's net spin moment.", "By Löwdin's projections in the DFT code, Ir's d orbitals hold 8.20 electrons, and dxy + dx²−y² − (dxz + dyz)/2 − dz² is +0.16, with z along the axis of Vzz. These counts move charge from anions to cations, so they compare only between sites with like neighbours, and to about 0.03 electron. A positive imbalance makes Vzz more positive, but uneven p orbitals, which aren't counted, often outweigh it.", "The isomer shift is against Ir metal, from the density at the nucleus by a straight line that is fitted to the measured shifts of 7 sites. So few sites make the known error itself unsure, and five of them are complex ions, which we calculated in salts of our own choice.", "The remaining notes are on the crystal's structure and ground state.", "The magnetic order is undecided, since the lowest states are too close to rank with confidence. DFT often gives a metal weak moments that the real one lacks, so this one's may not be real."]}, "run_times": {"this_property": ["r²SCAN single point with electric field gradients (10 atoms, 2,592 k-points, spin-polarised): 44 s on 16 vCPUs (Intel Xeon).", "r²SCAN single point with electric field gradients on a coarser k-mesh as a check (10 atoms, 1,152 k-points, spin-polarised): 78 s on 4 vCPUs (Intel Xeon).", "r²SCAN single point (10 atoms, 576 k-points, spin-polarised): 62 s on 4 vCPUs (AMD EPYC).", "Together these used 21 vCPU-minutes."]}}